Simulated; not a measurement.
{"material": "amorphous Ge₆Te₆₀Se₃₄", "family": "selector and phase-change alloys", "design": {"base": "Te", "second": "Se", "second_percent": 34, "third": "Ge", "third_percent": 6, "fourth": null, "fourth_percent": 0}, "nominal_atomic_percent": {"Ge": 6.0, "Se": 34.0, "Te": 60.0}, "method": "One cell of this glass, which learned potentials quenched from the melt and DFT then relaxed. One cell's values scatter about the glass's. The melts were cooled under a load, which was chosen to bring six trial glasses near their measured densities. So fast a quench leaves more disorder than a real glass has, and the composition may really crystallise or unmix. VASP then calculated the cells in r²SCAN+rVV10 at one k-point, without spin. A learned potential proposes how the ions follow a strain or a field, and directions in which it slides are pinned. That can leave one cell's modulus a fifth too high. The moduli are Voigt's averages, an upper bound. Neighbours are counted within 0.4 Å of the sum of their covalent radii but not across four-membered rings, and their means are over the atoms. The mean bond length averages each kind of bond's median. The formation energy is from the elements' crystals and molecules, with no correction. The electrons' responses are plain r²SCAN's. The spectrum is of independent electrons on a finer mesh, with the empty bands raised by HSE06's shift. Tauc's line is fitted where α is 100,000 to 400,000 per cm. The index is at 1550 nm, from that spectrum alone. The index leaves out the defects' absorption, below the Tauc gap or under 0.25 eV in r²SCAN. A nearly gapless cell's index can be a fifth from the others'.", "check_against_measurements": {"summary": "Against measurements on chalcogenide films and glasses, this method's mean error, and its root-mean-square error in a change, were: density 3% low and 4% (32 cases, and 1 with no value); Young's modulus 14% low and 20% (32 cases); index 7% high and 11% (18 cases); dielectric constant κ 4% high and 24% (8 cases, and 2 with no value); Tauc gap 22% low and 29% (27 cases). Over amorphous materials of all sorts, they were 1% high and 2% for 50 bond lengths, and 1% high and 13% for 53 coordination numbers. Between like materials the Tauc gap did no better than predicting no change. There were too few cases to judge dielectric constant κ. No formation energy or thermal conductivity was compared.", "properties": {"density": {"bar": "met", "least_change_taken_as_resolved": "10%"}, "Young's modulus": {"bar": "missed, with an error in a change of 20%, against a bar of 13% and 44% for predicting no change", "least_change_taken_as_resolved": "22%"}, "refractive index": {"bar": "missed, with an error in a change of 11%, against a bar of 3.5% and 22% for predicting no change", "least_change_taken_as_resolved": "13%"}, "mean bond length": {"bar": "missed, with an error in a change of 2.7% among films, against a bar of 2% and 22% for predicting no change", "least_change_taken_as_resolved": "4%"}, "mean coordination number": {"bar": "missed, with an error in a change of 13% (15% among films), against a bar of 10% and 69% for predicting no change", "least_change_taken_as_resolved": "17%"}}, "failed": {"Tauc gap, between like materials": "an error in a change of 29%, against a bar of 9% and 24% for predicting no change"}}, "atoms_in_the_cell": {"Ge": 6, "Se": 34, "Te": 60}, "density_g_per_cm3": 5.151, "youngs_modulus_gpa": 15.143, "mean_coordination": 2.3, "mean_bond_length_angstrom": 2.64, "formation_energy_ev_per_atom": 0.066, "bulk_modulus_gpa": 14.308, "shear_modulus_gpa": 5.72, "failures": [], "structure_from_the_learned_potential": {"cubic_cell_side_angstrom": 15.029, "positions_angstrom": {"Ge": [[7.082, 3.824, 0.601], [1.667, 0.571, 14.147], [5.91, 0.825, 2.236], [0.602, 8.432, 7.147], [4.082, 1.65, 9.366], [4.926, 3.314, 3.484]], "Se": [[5.289, 4.91, 1.752], [10.374, 6.011, 6.186], [9.405, 10.419, 0.496], [4.856, 0.546, 11.313], [6.843, 13.443, 4.647], [11.763, 4.997, 13.976], [4.18, 4.613, 5.305], [9.104, 3.929, 1.909], [14.144, 6.925, 12.404], [3.668, 1.491, 2.667], [0.486, 0.958, 1.15], [6.653, 1.542, 0.082], [2.052, 6.627, 7.661], [0.137, 9.7, 9.112], [2.449, 12.793, 2.403], [9.03, 14.593, 7.676], [5.3, 0.849, 7.462], [6.174, 13.499, 2.396], [5.508, 8.541, 9.373], [1.38, 3.882, 2.228], [7.483, 5.575, 10.063], [12.792, 0.693, 14.105], [3.771, 14.522, 14.419], [1.653, 9.935, 5.581], [8.801, 11.039, 13.355], [3.661, 12.956, 5.701], [13.86, 3.093, 11.901], [7.753, 5.014, 13.755], [12.909, 14.333, 6.159], [8.524, 5.109, 5.179], [6.924, 2.109, 3.978], [2.398, 2.697, 13.332], [0.176, 10.784, 12.795], [13.648, 7.388, 6.44]], "Te": [[12.839, 9.822, 4.835], [12.345, 12.615, 9.753], [2.125, 13.852, 10.954], [6.017, 4.202, 11.718], [7.371, 1.308, 11.087], [12.287, 12.119, 3.219], [10.48, 2.954, 0.033], [14.802, 12.968, 7.257], [13.497, 1.761, 6.7], [6.181, 8.722, 0.502], [0.459, 5.028, 6.293], [5.535, 8.33, 12.9], [9.52, 8.764, 3.824], [9.24, 7.636, 8.054], [4.969, 13.393, 7.891], [14.886, 14.404, 12.668], [7.694, 6.857, 3.293], [11.288, 10.103, 9.118], [11.786, 0.201, 1.851], [4.327, 4.186, 9.323], [12.431, 3.064, 2.476], [7.197, 13.086, 13.254], [10.868, 0.014, 12.529], [8.221, 9.716, 6.266], [9.89, 8.065, 12.435], [10.023, 5.963, 10.658], [3.632, 9.108, 1.643], [5.113, 11.529, 12.381], [12.981, 9.31, 12.49], [5.478, 8.073, 5.324], [5.377, 10.249, 3.687], [14.704, 2.739, 4.151], [1.58, 0.883, 9.219], [0.237, 3.902, 13.903], [8.972, 2.075, 7.641], [3.962, 5.969, 13.173], [12.126, 6.097, 2.799], [0.13, 13.532, 1.764], [13.505, 6.651, 9.933], [9.303, 12.796, 4.003], [1.563, 14.322, 5.582], [14.11, 7.096, 1.179], [8.391, 13.899, 10.189], [7.769, 9.79, 9.605], [2.458, 2.989, 6.292], [12.165, 12.21, 12.463], [1.255, 6.32, 2.758], [2.062, 7.741, 14.428], [2.172, 11.317, 9.154], [0.231, 9.464, 3.483], [11.997, 10.794, 0.785], [10.269, 0.344, 4.233], [4.26, 9.753, 7.524], [11.335, 2.614, 8.922], [2.14, 9.355, 12.154], [3.401, 12.052, 0.041], [14.757, 4.146, 9.767], [10.482, 11.388, 6.703], [10.73, 6.983, 0.072], [10.211, 2.61, 11.582]]}}, "structure_relaxed_by_dft": {"cubic_cell_side_angstrom": 15.146, "positions_angstrom": {"Ge": [[7.229, 3.774, 0.645], [1.848, 0.672, 14.192], [5.873, 0.781, 2.242], [0.439, 8.474, 7.229], [4.155, 1.812, 9.3], [4.914, 3.335, 3.388]], "Se": [[5.423, 4.944, 1.704], [10.557, 5.882, 6.465], [9.294, 10.362, 0.59], [4.82, 0.691, 11.283], [6.787, 13.428, 4.599], [12.046, 4.992, 14.098], [3.911, 4.714, 5.049], [9.181, 4.053, 1.966], [14.244, 7.032, 12.527], [3.633, 1.58, 2.464], [0.477, 1.142, 0.954], [6.823, 1.477, 0.155], [1.923, 6.599, 7.158], [0.381, 9.109, 9.506], [1.97, 13.289, 3.307], [9.174, 14.821, 7.628], [5.49, 0.975, 7.482], [5.948, 13.552, 2.415], [5.698, 8.451, 9.632], [1.471, 4.071, 1.989], [7.515, 5.636, 10.222], [12.703, 1.13, 14.159], [3.834, 14.626, 14.832], [1.329, 10.257, 5.909], [8.682, 10.911, 13.526], [3.784, 12.959, 6.004], [14.267, 3.058, 11.603], [8.011, 4.776, 13.82], [13.01, 14.47, 6.177], [8.701, 4.947, 5.499], [6.824, 2.04, 4.043], [2.573, 2.792, 13.352], [0.286, 10.868, 13.023], [13.58, 7.499, 6.465]], "Te": [[12.845, 10.093, 4.746], [12.214, 13.021, 9.862], [1.989, 14.066, 10.71], [6.1, 4.226, 11.89], [7.332, 1.287, 11.05], [12.358, 12.23, 2.977], [10.706, 2.904, 0.08], [14.574, 13.202, 7.764], [13.585, 1.855, 6.395], [6.207, 8.684, 0.848], [0.073, 5.211, 5.951], [5.828, 8.241, 13.33], [10.016, 8.502, 4.048], [9.477, 7.642, 8.271], [5.175, 13.676, 8.042], [0.167, 14.586, 12.662], [7.911, 6.699, 3.573], [11.299, 10.448, 9.236], [11.461, 0.25, 1.753], [4.406, 4.348, 9.401], [12.325, 3.039, 2.591], [7.346, 13.136, 13.294], [10.889, 0.178, 12.662], [8.515, 9.627, 6.39], [10.194, 8.172, 12.505], [9.994, 5.906, 10.923], [3.625, 9.21, 1.881], [5.132, 12.029, 12.157], [13.179, 9.549, 12.508], [5.829, 7.687, 5.281], [5.342, 10.086, 4.09], [14.936, 2.628, 3.93], [1.677, 1.001, 8.895], [0.331, 3.967, 13.666], [9.241, 2.181, 7.646], [4.165, 6.038, 13.318], [12.282, 6.079, 2.869], [0.009, 13.96, 1.888], [13.486, 6.61, 10.137], [9.231, 12.785, 3.957], [1.583, 14.256, 5.778], [14.274, 7.208, 1.317], [8.284, 14.025, 10.013], [7.906, 9.832, 9.738], [2.127, 3.06, 5.921], [12.262, 12.375, 12.599], [1.315, 6.355, 2.933], [2.184, 7.731, 14.834], [2.208, 10.954, 9.306], [0.254, 9.436, 3.718], [11.883, 10.748, 0.664], [10.2, 0.209, 4.266], [4.275, 9.694, 7.94], [11.555, 2.63, 9.052], [2.282, 9.384, 12.593], [3.281, 12.194, 14.218], [0.078, 4.492, 9.716], [10.414, 11.659, 6.785], [10.965, 7.02, 15.072], [10.277, 2.668, 11.539]]}}, "run_times": ["melt and quench on a learned NEP in LAMMPS, and an anneal on PET-MAD-S 1.6, 6 runs (100 atoms): 619 to 651 s each on 4 vCPUs (Intel Xeon).", "r²SCAN+rVV10 relaxation in VASP, 6 runs (100 atoms): 1,544 to 5,110 s each on 16 vCPUs (AMD EPYC, Intel Xeon).", "a step, with no result, 4 runs: 64 to 7,988 s each on 16 vCPUs (AMD EPYC, Intel Xeon).", "r²SCAN+rVV10 elastic constants in VASP, 6 runs (100 atoms): 955 to 1,821 s each on 16 vCPUs (AMD EPYC, Intel Xeon).", "HSE06 levels in VASP, 4 runs (100 atoms): 197 to 310 s each on 16 vCPUs (AMD EPYC, Intel Xeon).", "r²SCAN optical spectrum in VASP, 4 runs (100 atoms): 491 to 872 s each on 16 vCPUs (AMD EPYC, Intel Xeon)."]}